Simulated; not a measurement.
{"formula": "TbIr3B2", "space_group": "P6/mmm", "property": "Bader charges", "method": {"name": "r²SCAN, with Bader's analysis of the density", "program": "our DFT code", "known_error": "In our tests on ten compounds of lanthanides with 4f in the core, our DFT code's charge on the lanthanide was 0.03 to 0.08 e higher than VASP's, and no other element's differed by more."}, "notes": ["A Bader charge is not an oxidation state: in a salt it's usually smaller, and in an alloy it also counts how the atoms share the space.", "Our own script averages the atoms' charges, and gives any maximum of the density on a bond between two like atoms of a non-metal or metalloid to those atoms.", "Electrons between the atoms, as in an electride, count as an atom's unless the density has a maximum there.", "The values leave out spin–orbit coupling.", "The remaining notes are on the crystal's structure and ground state.", "Tb is calculated as trivalent, with its 4f electrons held in the core, so their moment and levels are left out. Its PAW file is pslibrary's, regenerated with an added f projector that was set by agreement with VASP.", "The ground state's values with spin–orbit coupling are our DFT code's without it, plus the changes that VASP finds in r²SCAN, since our DFT code can't add it with our PAW files that hold 4f electrons in the core."], "values": {"mean_charges_e": {"Tb": 1.71, "Ir": -0.6, "B": 0.04}, "mean_basin_volumes_Å3": {"Tb": 14.8, "Ir": 17.2, "B": 7.0}}, "structure": {"cell": {"a": 5.448, "c": 3.121}, "sites": [["Tb", "1a", 0, 0, 0], ["Ir", "3g", 0.5, 0, 0.5], ["B", "2c", "1/3", "2/3", 0]], "relaxed_in": "r²SCAN", "starting_structure": "a calculated one from the Materials Project"}, "ground_state": {"method": "r²SCAN", "program": "our DFT code", "energy_above_hull_meV_per_atom": 8, "magnetic_order_without_4f_moments": "none"}, "run_times": {"this_property": ["Our DFT code, r²SCAN single point with Bader charges (6 atoms, 1,296 k-points): 18 s on 4 vCPUs (AMD EPYC)."]}}